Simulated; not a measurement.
{"material": "amorphous SiO₂/largely crystalline HfO₂ with an oxide layer of B", "family": "dipole layers between amorphous silica and largely crystalline hafnia", "design": {"dopant": "B", "codopant": null, "share": 50}, "added_cations_1e14_per_cm2": {"B": 7.26}, "method": "Learned potentials made this structure. NEP89 quenched the two films, and PET-MAD relaxed them, and then, with every mass set to 25 u, melted the middle of the stack at 5000 K, held it at 3200 K for 4.5 ps, cooled it to 1400 K in 9 ps and then to 100 K, and relaxed it. r²SCAN at 500 eV (PAW, Γ point, dipole correction) then relaxed it for up to 12 steps, towards 0.12 eV/Å. Atoms tagged 0 stayed where the potentials put them, and those tagged 2 moved as one body. A threshold shift is the vacuum step of a blank, which is the same stack with a layer of HfO₂, less this stack's.", "check_against_measurements": "This method missed its check: for six elements, differences between mean shifts were 0.32 V off, where 0.25 was allowed and predicting no change gives 0.44. That supports a large change's direction, and not its size. The other quantities are unchecked. No measured shift was compared for B.", "limits": "There is no silicon channel, gate metal or fixed charge, and the layer was put at the interface by hand. The potentials have no explicit long-range electrostatics. PET-MAD's energies favour large dipoles more than r²SCAN's do, so it probably exaggerates differences between layers. The slab's free faces can set its gap.", "note": "This is one small glass. Its step scatters by about 0.8 V from glass to glass, so only the mean of many is a prediction. A state's shares are as the DFT code divides it among the atoms, and another division would give other shares.", "caution": "Some of these results are doubtful; see the notes after them.", "zero_of_the_shifts": "The blank only adds HfO₂ to HfO₂, which should shift nothing, yet its vacuum step lies 0.26 ± 0.05 V from that of the stack with no layer, for an unknown cause. So the zero of these shifts is unsure by about that much, and those from the blank were mostly more negative than the measured ones. This layer's mean shift is negative from the blank and positive from the stack with no layer, so the calculation doesn't show which way it moves a threshold.", "threshold_shift_of_all_cells_V": {"mean": -0.07, "standard_error": 0.08, "cells": 127, "mean_from_the_stack_with_no_layer": 0.189}, "r2SCAN": {"vacuum_step_hafnia_less_silica_eV": -1.581, "slab_gap_eV": 4.172, "highest_filled_state_shares": {"Si": 0.02, "O": 0.95, "Hf": 0.03, "B": 0.0}, "lowest_empty_state_shares": {"Si": 0.0, "O": 0.39, "Hf": 0.61, "B": 0.0}, "threshold_shift_V": 0.341, "largest_force_left_eV_per_angstrom": 0.359, "dopants": {"B": {"effective_coordination_number": 2.87, "oxygen_bond_angstrom": 1.361, "share_of_its_oxygens_on_Si": 0.38, "share_of_its_oxygens_on_Hf": 0.52}}, "Si_O_Si_bridges": 43, "oxygens_on_one_Si": 10, "O_O_bonds": 0}, "structure_from_the_learned_potentials": {"cell_angstrom": [10.5, 10.5, 29.0], "elements": "Si Si O O O O Si Si O Si Si Si O O Si O O O O O Si Si Si O Si Si O O Si Si O Si O O O O O Si Si O O O O O O O O O O O Si O Si O O O Si O O O Si O O O O O O O O Si Si O O O O O Hf Hf Hf O O O Hf O O O O O Hf O Hf O Hf O O O O Hf O O Hf O Hf Hf Hf O O Hf Hf O Hf O O O O O Hf O O O O O Hf Hf Hf O Hf O Hf O O O O O O Hf O O O O O Hf O Hf O O B O O O B O O B O O B B O O O B B B", "tags": "11101110100010000010101010011111000100001110011001001010010111100110010111211111121212222121212112221222111211222212111221212112221111222222112111111111111111111111", "positions_angstrom": [[1.453, 9.582, 12.546], [8.192, 1.007, 9.375], [1.9, 5.698, 9.727], [2.651, 1.291, 7.404], [0.926, 8.05, 12.295], [8.473, 9.395, 12.359], [4.951, 8.688, 12.392], [8.625, 1.405, 6.294], [9.022, 6.906, 12.283], [2.862, 2.906, 7.334], [1.826, 6.92, 8.687], [10.411, 3.842, 6.245], [8.25, 6.828, 16.344], [6.499, 3.457, 7.568], [7.624, 4.631, 7.612], [4.256, 3.054, 6.413], [7.015, 5.874, 6.788], [8.949, 10.359, 5.872], [6.402, 7.949, 12.496], [7.37, 8.236, 5.746], [9.281, 0.196, 11.921], [3.783, 0.12, 7.441], [2.497, 4.269, 10.148], [3.461, 9.398, 6.41], [7.893, 7.992, 11.864], [7.291, 8.768, 8.952], [8.755, 1.414, 7.937], [8.025, 3.155, 14.02], [0.994, 3.78, 12.564], [7.392, 3.933, 10.373], [8.478, 1.381, 12.65], [4.876, 3.614, 11.769], [2.096, 7.242, 5.541], [6.136, 8.044, 8.062], [7.091, 1.838, 5.808], [4.604, 2.02, 11.952], [9.135, 4.276, 7.157], [0.604, 6.722, 6.028], [6.324, 7.329, 6.599], [3.176, 3.6, 8.793], [2.118, 9.818, 13.952], [0.251, 0.152, 12.499], [7.836, 2.401, 10.099], [7.843, 4.937, 9.175], [9.776, 2.42, 5.662], [7.649, 7.942, 10.27], [1.822, 8.284, 9.553], [1.421, 3.504, 6.827], [3.222, 7.095, 7.864], [0.704, 5.377, 12.706], [3.409, 7.758, 6.386], [8.639, 8.682, 7.993], [7.252, 4.399, 13.343], [4.869, 7.239, 5.877], [4.312, 8.404, 10.914], [10.0, 7.893, 5.763], [8.78, 8.806, 6.345], [2.406, 10.047, 11.3], [7.026, 10.352, 9.2], [5.794, 3.837, 10.464], [0.033, 6.844, 12.926], [7.893, 4.497, 11.822], [1.321, 3.473, 10.978], [5.224, 0.85, 7.217], [3.758, 9.966, 8.902], [4.148, 9.138, 15.613], [3.582, 4.47, 11.342], [0.204, 5.249, 5.408], [0.657, 6.54, 7.646], [3.083, 9.163, 10.13], [5.748, 2.313, 6.696], [9.324, 0.334, 10.311], [7.561, 5.604, 14.386], [6.079, 2.481, 19.919], [7.827, 2.445, 23.587], [5.626, 7.313, 17.659], [7.252, 6.016, 18.113], [4.622, 4.143, 19.488], [4.583, 0.692, 19.279], [3.776, 9.39, 19.638], [4.965, 10.299, 12.72], [2.577, 5.949, 23.581], [2.091, 2.412, 17.918], [10.269, 2.447, 23.53], [6.042, 4.266, 18.071], [7.829, 5.943, 23.582], [2.57, 9.448, 23.584], [10.222, 7.7, 21.573], [8.974, 7.696, 23.16], [10.45, 7.113, 14.52], [6.387, 9.444, 22.059], [0.864, 2.453, 19.938], [8.974, 0.694, 23.162], [3.495, 5.929, 19.757], [7.5, 4.191, 21.77], [5.851, 1.025, 17.805], [3.192, 0.706, 17.672], [3.721, 0.696, 23.16], [4.973, 0.694, 21.575], [7.502, 0.692, 21.774], [7.079, 2.495, 18.036], [4.973, 7.694, 21.573], [3.721, 7.697, 23.157], [3.723, 4.196, 23.161], [10.027, 7.562, 19.49], [8.846, 5.701, 19.295], [0.489, 1.204, 17.739], [1.137, 5.949, 22.054], [10.052, 8.097, 16.119], [6.128, 6.054, 19.921], [6.387, 5.943, 22.059], [7.501, 7.696, 21.772], [4.973, 4.195, 21.577], [10.224, 0.696, 21.574], [0.854, 5.949, 19.947], [10.27, 5.948, 23.527], [4.621, 7.66, 19.51], [4.5, 6.838, 15.572], [3.493, 2.417, 19.532], [2.251, 7.7, 21.765], [2.252, 0.699, 21.768], [0.369, 9.387, 19.799], [6.386, 2.442, 22.06], [10.072, 4.088, 19.478], [1.134, 9.449, 22.054], [8.719, 9.687, 15.901], [10.091, 0.77, 19.373], [10.265, 9.449, 23.529], [1.138, 2.448, 22.056], [2.576, 2.448, 23.586], [10.203, 2.957, 13.047], [1.033, 9.327, 16.336], [0.752, 4.207, 17.895], [8.802, 2.594, 19.136], [5.012, 9.444, 23.527], [8.974, 4.193, 23.157], [5.018, 2.444, 23.533], [5.02, 5.948, 23.533], [7.822, 9.445, 23.592], [2.252, 4.198, 21.77], [3.266, 4.248, 17.818], [2.588, 10.369, 15.82], [10.224, 4.194, 21.571], [2.068, 5.804, 18.257], [8.288, 10.452, 18.949], [3.325, 7.315, 17.621], [4.418, 1.048, 12.893], [8.166, 1.577, 16.448], [5.651, 4.177, 13.098], [0.383, 7.115, 17.716], [8.455, 0.386, 16.197], [8.162, 8.104, 18.773], [6.351, 9.31, 19.799], [4.238, 8.005, 14.865], [3.729, 1.392, 14.066], [2.198, 2.056, 15.651], [7.964, 5.611, 15.705], [4.478, 7.184, 16.889], [2.223, 3.235, 13.51], [7.896, 4.602, 16.627], [4.096, 7.912, 13.517], [2.689, 2.305, 14.397], [8.938, 2.505, 13.241], [7.575, 9.322, 19.152]]}, "structure_after_r2SCAN": {"cell_angstrom": [10.5, 10.5, 29.0], "elements": "Si Si O O O O Si Si O Si Si Si O O Si O O O O O Si Si Si O Si Si O O Si Si O Si O O O O O Si Si O O O O O O O O O O O Si O Si O O O Si O O O Si O O O O O O O O Si Si O O O O O Hf Hf Hf O O O Hf O O O O O Hf O Hf O Hf O O O O Hf O O Hf O Hf Hf Hf O O Hf Hf O Hf O O O O O Hf O O O O O Hf Hf Hf O Hf O Hf O O O O O O Hf O O O O O Hf O Hf O O B O O O B O O B O O B B O O O B B B", "tags": "11101110100010000010101010011111000100001110011001001010010111100110010111211111121212222121212112221222111211222212111221212112221111222222112111111111111111111111", "positions_angstrom": [[1.364, 9.557, 12.48], [8.174, 1.021, 9.378], [1.904, 5.699, 9.727], [2.651, 1.291, 7.404], [0.865, 8.019, 12.244], [8.39, 9.399, 12.356], [4.888, 8.662, 12.392], [8.625, 1.405, 6.294], [8.993, 6.903, 12.195], [2.862, 2.906, 7.334], [1.826, 6.92, 8.687], [10.411, 3.842, 6.245], [8.019, 6.761, 16.323], [6.499, 3.457, 7.568], [7.624, 4.631, 7.612], [4.256, 3.054, 6.413], [7.015, 5.874, 6.788], [8.949, 10.359, 5.872], [6.346, 7.948, 12.464], [7.37, 8.236, 5.746], [9.19, 0.222, 11.98], [3.783, 0.12, 7.441], [2.476, 4.257, 10.138], [3.461, 9.398, 6.41], [7.842, 7.988, 11.848], [7.291, 8.768, 8.952], [8.755, 1.414, 7.937], [8.028, 3.315, 14.0], [0.947, 3.739, 12.51], [7.324, 3.934, 10.338], [8.379, 1.378, 12.767], [4.832, 3.577, 11.752], [2.096, 7.242, 5.541], [6.136, 8.044, 8.062], [7.091, 1.838, 5.808], [4.562, 1.985, 11.961], [9.135, 4.276, 7.157], [0.604, 6.722, 6.028], [6.324, 7.329, 6.599], [3.176, 3.6, 8.793], [2.096, 9.726, 13.861], [0.161, 0.125, 12.563], [7.771, 2.405, 10.083], [7.843, 4.937, 9.175], [9.776, 2.42, 5.662], [7.614, 7.93, 10.258], [1.783, 8.299, 9.518], [1.421, 3.504, 6.827], [3.222, 7.095, 7.864], [0.696, 5.346, 12.615], [3.409, 7.758, 6.386], [8.639, 8.682, 7.993], [7.176, 4.48, 13.273], [4.869, 7.239, 5.877], [4.223, 8.417, 10.922], [10.0, 7.893, 5.763], [8.78, 8.806, 6.345], [2.289, 10.079, 11.237], [7.026, 10.352, 9.2], [5.726, 3.819, 10.43], [-0.014, 6.791, 12.846], [7.82, 4.521, 11.766], [1.304, 3.427, 10.932], [5.224, 0.85, 7.217], [3.758, 9.966, 8.902], [3.98, 8.873, 15.644], [3.53, 4.435, 11.36], [0.204, 5.249, 5.408], [0.657, 6.54, 7.646], [3.029, 9.184, 10.11], [5.748, 2.313, 6.696], [9.285, 0.399, 10.374], [7.416, 5.827, 14.144], [5.528, 1.922, 19.94], [7.266, 1.983, 23.554], [5.192, 6.947, 17.616], [6.756, 5.618, 17.994], [4.216, 3.726, 19.405], [4.003, 0.236, 19.308], [3.208, 8.909, 19.619], [4.89, 10.265, 12.746], [2.016, 5.488, 23.548], [1.639, 2.051, 17.874], [9.708, 1.986, 23.497], [5.811, 3.672, 18.125], [7.268, 5.482, 23.549], [2.009, 8.987, 23.552], [9.662, 7.238, 21.54], [8.412, 7.235, 23.127], [10.342, 6.961, 14.45], [5.826, 8.983, 22.027], [0.375, 2.01, 19.905], [8.413, 0.232, 23.129], [3.001, 5.507, 19.725], [6.939, 3.73, 21.737], [5.265, 0.434, 17.815], [2.657, 0.316, 17.714], [3.16, 0.234, 23.127], [4.412, 0.233, 21.542], [6.941, 0.23, 21.741], [6.603, 1.771, 18.177], [4.412, 7.232, 21.54], [3.16, 7.236, 23.124], [3.162, 3.735, 23.128], [9.544, 7.142, 19.43], [8.407, 5.275, 19.075], [-0.016, 0.852, 17.673], [0.576, 5.488, 22.021], [9.87, 7.874, 16.054], [5.602, 5.568, 19.845], [5.826, 5.482, 22.026], [6.94, 7.234, 21.739], [4.412, 3.733, 21.544], [9.663, 0.234, 21.541], [0.349, 5.507, 19.912], [9.709, 5.487, 23.494], [4.125, 7.227, 19.463], [4.161, 6.562, 15.463], [3.0, 2.046, 19.5], [1.69, 7.238, 21.733], [1.691, 0.237, 21.735], [-0.172, 8.976, 19.753], [5.825, 1.98, 22.027], [9.602, 3.68, 19.446], [0.573, 8.987, 22.022], [8.649, 9.546, 15.773], [9.623, 0.38, 19.316], [9.704, 8.987, 23.496], [0.577, 1.986, 22.024], [2.015, 1.987, 23.553], [10.112, 2.952, 12.897], [0.912, 9.021, 16.227], [0.319, 3.807, 17.875], [8.353, 2.163, 19.18], [4.451, 8.983, 23.494], [8.413, 3.731, 23.124], [4.457, 1.983, 23.501], [4.458, 5.487, 23.5], [7.261, 8.983, 23.56], [1.691, 3.736, 21.737], [2.876, 3.864, 17.767], [2.432, 10.111, 15.764], [9.663, 3.732, 21.538], [1.623, 5.404, 18.223], [7.681, 10.179, 18.879], [2.904, 6.848, 17.508], [4.35, 1.02, 12.907], [7.662, 1.273, 16.399], [5.597, 4.149, 13.068], [0.034, 6.818, 17.697], [8.184, 0.176, 16.077], [7.698, 7.788, 18.848], [5.822, 8.916, 19.787], [4.066, 7.788, 14.821], [3.635, 1.346, 14.066], [1.981, 1.809, 15.617], [7.478, 5.774, 15.516], [4.073, 6.809, 16.797], [2.076, 3.144, 13.551], [6.925, 4.734, 16.208], [4.049, 7.807, 13.47], [2.532, 2.163, 14.397], [8.861, 2.564, 13.223], [7.048, 8.984, 19.139]]}, "notes_on_the_results": {"known_limit": "The melt's height was fixed by an assumed volume for each oxide, mostly near its crystal's, so the added thickness largely repeats that input, and says little about which volumes suit a glass. Also, the blank's own HfO₂ opens about two Si–O–Si bridges a cell, and leaves about four more oxygens on one Si, so a gain in bridges against the blank needn't mean that a layer makes any. "}, "run_times": ["melt and quench of 2 cells with the learned potential PET-MAD, 64 runs (164 atoms): 2,351 to 4,803 s each on 4 vCPUs (AMD EPYC, Intel Xeon).", "r²SCAN relaxation, 128 runs (164 atoms): 96 to 655 s each on 16 vCPUs (AMD EPYC, Intel Xeon).", "HSE06 single point, 4 runs (164 atoms): 414 to 902 s each on 16 vCPUs (AMD EPYC, Intel Xeon)."]}